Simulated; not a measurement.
{"formula": "La3MoO6", "space_group": "R-3", "property": "refractive index and optical absorption", "method": {"name": "r²SCAN+U by independent particles, moved to HSE06's gap, without excitons, local fields, phonons or spin–orbit coupling", "program": "dft", "known_error": "We have no test on magnets, and in our tests on 54 other crystals with direct gaps over 1.2 eV, it missed the refractive index measured below the gap by 3% on average."}, "notes": ["In a magnet one shift for all transitions is crude, and those within an ion's own shell, which colour many such crystals, are missing. r²SCAN+U misplaces the f levels of La, so the transitions from or to them are unreliable.", "The onsets share the error of HSE06's gap. In our one test on a magnet of a 4d or 5d metal HSE06's gap was about 2 eV wider than the measured one, and in 44 magnetic insulators of 3d metals it missed by 0.7 eV on average.", "The remaining notes are on the crystal's structure and ground state.", "The gap in r²SCAN+U may be too narrow, but a U on Mo or W can also open a gap in a crystal that is really a metal.", "r²SCAN+U can choose the wrong magnetic order, or give one to a crystal that really has none."], "caution": "Some of these results are doubtful; see the notes after them.", "values": {"refractive_index_at_long_wavelengths": 2.11, "electronic_permittivity": 4.46, "refractive_index_at_589_nm": 2.18, "refractive_index_at_589_nm_by_polarisation": {"across c": 2.19, "along c": 2.16}, "birefringence_at_long_wavelengths": 0.031, "birefringence_at_589_nm": 0.037, "abbe_number": 20, "onset_of_direct_absorption_at_1_per_μm_eV": 3.11, "onset_above_band_gap_eV": 0.25, "onset_of_direct_absorption_at_10_per_μm_eV": 4.4, "direct_absorption_at_589_nm_per_μm": 0, "efficiency_of_an_ideal_solar_cell_0.5_μm_thick_by_direct_absorption_percent": 3.4}, "structure": {"cell": {"a": 10.097, "c": 11.227}, "sites": [["La", "18f", 0.0416, 0.2667, 0.2002], ["Mo", "3a", 0, 0, 0], ["Mo", "3b", 0, 0, 0.5], ["O", "18f", 0.0279, 0.185, 0.888], ["O", "18f", 0.0324, 0.2049, 0.4051]], "relaxed_in": "r²SCAN+U (U = 2.7 eV on Mo)", "starting_structure": "a calculated one from the Alexandria database"}, "ground_state": {"method": "r²SCAN+U", "program": "dft", "energy_above_hull_meV_per_atom": 45, "magnetic_order": "antiferromagnetic", "kind_of_order_is_decided_in_this_method": false}, "notes_on_the_results": {"notes": ["Every transition is moved down by 0.10 eV, which makes the least direct gap 2.86 eV, as in HSE06. That is also its band gap.", "The transition across r²SCAN+U's least direct gap is forbidden or nearly so: its Kane energy 2|p|²/m is under 0.01 eV. The first transition at that point whose mean Kane energy is 1 eV or more lies 2.08 eV higher.", "Some polarisation reaches 1 per μm at 3.07 eV, and at 3.27 eV all of them do, a spread of 0.20 eV. By axis, it is first reached at 3.09 eV across c and 3.15 eV along c.", "Up to 10 eV, the mean ε₂, smoothed, has peaks of 0.94 at 3.8 eV and 5.9 at 8.4 eV.", "Sunlight (AM1.5G) offers 2.7 mA/cm² above the band gap of 2.86 eV, of which a film 500 nm thick on a mirror, with no reflection at its front, absorbs 1.4. With only the radiative loss of a perfect absorber with that gap, a film's efficiency would be 3.4%.", "The order of its spins splits polarisations that the given structure makes alike, so the spread of the onsets is unsure, and the birefringence may owe something to that order.", "HSE06 can hold up moments and open a false gap in a compound of a 4d or 5d metal that is really a metal, as many ruthenates and molybdates are.", "The remaining notes are on the crystal's structure and ground state.", "The magnetic order is undecided, since the lowest states are too close to rank with confidence."]}, "run_times": {"this_property": ["HSE06 single point with band energies (40 atoms, 12 k-points, bands at 4 k-points, spin-polarised): 9.8 min on 32 vCPUs (AMD EPYC).", "PBEsol+U single point (40 atoms, 6 k-points, spin-polarised): 48 s on 4 vCPUs (AMD EPYC).", "HSE06 single point (40 atoms, 12 k-points, spin-polarised): 8.1 min on 32 vCPUs (AMD EPYC).", "r²SCAN+U single point with independent-particle optics, 2 runs (40 atoms, 64 k-points, spin-polarised): 3.1 min (1 k-point for the optics, 231 empty bands) and 57 min (298 empty bands) on 16 vCPUs (AMD EPYC).", "Together these used 26 vCPU-hours."]}}